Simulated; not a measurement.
{"formula": "CeO2", "space_group": "Fm-3m", "property": "the electronic and static permittivities, Born charges and optical vibrations at Γ", "method": {"name": "the dielectric response, starting from the crystal as relaxed in HSE06+D3", "program": "our DFT code", "run_in": "HSE06+D3", "as_run": ["Our DFT code calculated the response to a field and the vibrations at Γ by perturbation theory in HSE06+D3, for the relaxed crystal."], "by_quantity": ["birefringence: HSE06+D3, of the electrons alone, at long wavelengths; in size", "refractive index: HSE06+D3, of the electrons alone, at long wavelengths"], "in_general": "Perturbation theory gives the electronic permittivity and, except in most magnets, the Born charges. Where it can't take the ground state's functional, another stands in. Harmonic vibrations give the ions' part. Against measurements, r²SCAN's electronic permittivity was typically 5% off (HSE06's 2%), at worst 31% high or 66% low, and the top frequency 3%. Across 120 crystals, r²SCAN's static permittivity was typically 4% off below 20, and 21% above. Our DFT code gives the electrons' response and force constants. A repeat uses VASP. Our own scripts take slopes where runs give only forces or Berry phases, impose symmetry and sum rules, find the modes, and apply Gonze and Lee's formulas."}, "notes": ["Our DFT code calculated the response to a field and the vibrations at Γ by perturbation theory in HSE06+D3, for the relaxed crystal."], "values": {"electronic_permittivity": 5.68, "static_permittivity": 25.4, "refractive_index": 2.383, "birefringence": 0, "lowest_optical_vibration_at_Γ_in_cm⁻¹": 285, "highest_vibration_at_Γ_without_the_longitudinal_shift_in_cm⁻¹": 466, "highest_vibration_at_Γ_with_the_longitudinal_shift_in_cm⁻¹": 602}, "structure": {"cell": {"a": 5.356}, "sites": [["Ce", "4a", 0, 0, 0], ["O", "8c", 0.25, 0.25, 0.25]], "relaxed_in": "HSE06+D3", "starting_structure": "a measured one from the Crystallography Open Database"}, "notes_on_the_results": {"notes": ["Electronic permittivity ε∞, with the ions held: 5.68. Well below the gap and above the vibrations, the mean gives a refractive index of 2.383.", "Born charges in e, as means over directions: Ce +5.70, O −2.85.", "Static permittivity, with the ions free and the cell held: 25.4. The ions' part comes from the vibration at 285 cm⁻¹, whose kinetic energy is 81% O and 19% Ce.", "Optical vibrations at Γ, without the longitudinal shift, in cm⁻¹: 285* (×3), 466 (×3). Those marked * are infrared-active. The lowest one's kinetic energy is 81% O and 19% Ce, and the highest one's 100% O. With the field that a long polar wave brings, the highest frequency in any direction is 602 cm⁻¹, and that vibration's kinetic energy is 81% O and 19% Ce."]}, "run_times": {"this_calculation": ["Our DFT code, HSE06+D3 DFPT Γ-point phonons with their ground state (3 atoms, 7×7×7 k-mesh): 38 s on 16 vCPUs (Intel Xeon).", "Our DFT code, HSE06 single point (3 atoms, 5×5×5 k-mesh): 4 s on 16 vCPUs (Intel Xeon).", "Our DFT code, HSE06 DFPT permittivity and Born charges with their ground state (3 atoms, 5×5×5 k-mesh, 6×6×6 k-mesh for the field's response in a reduced basis, 4×4×4 k-mesh for the exact exchange in that response): 26 s on 16 vCPUs (Intel Xeon).", "Together these used 18 vCPU-minutes."]}}